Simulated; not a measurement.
{"formula": "V1.5In0.5O3", "space_group": "C2/c", "property": "random alloy", "of": {"alloy": "(V1-xInx)2O3", "x": 0.25}, "method": {"name": "r²SCAN+U (U = 1 eV on V) on a special quasirandom cell of 60 atoms, at 0 K and without the entropy of mixing; the gap is HSE06's without spin–orbit coupling, from that cell's highest filled level to its lowest empty one", "program": "The DFT code, and icet 4.0 for the arrangement", "known_error": "In our tests on seven magnetic oxides of Ti or V, HSE06's gap was 0.9 to 2.2 eV wider than the measured one."}, "notes": ["The gap is that of one small arrangement, whose outermost levels may lie on a few atoms, so it can differ in a larger cell.", "r²SCAN+U can choose the wrong magnetic order for an end member, or give one to a crystal that really has none.", "The distances are means over each shared site's 6 nearest atoms.", "The formation energy is relative to V's fitted energy, tetragonal In and O₂'s fitted energy.", "Our list of phases has no other structure of this formula, so none was compared."], "structure": {"cell": {"a": 8.902, "b": 5.205, "c": 5.573, "beta": 123.15}, "sites": [[{"V": 0.75, "In": 0.25}, "8f", 0.1014, 0.2483, 0.058], ["O", "4e", 0, 0.0584, 0.25], ["O", "8f", 0.151, 0.3994, 0.7528]], "relaxed_in": "r²SCAN+U", "starting_structure": "one between the relaxed V2O3 and In2O3, both begun in the structure of V2O3, which is a measured one from the Crystallography Open Database"}, "values": {"band_gap_eV": 2.38, "mixing_energy_meV_per_atom": 39.1, "interaction_parameter_eV_per_shared_site": 0.521, "formation_energy_eV_per_atom": -2.328, "net_spin_moment_μB_per_atom": 0.0, "mean_sizes_of_spin_moments_in_atomic_spheres_μB": {"V": 1.49}, "density_g_per_cm3": 5.59, "volume_Å3_per_atom": 10.81, "volume_above_vegards_law_percent": 0.5, "mean_nearest_neighbour_distances_Å": {"V–O": 2.04, "In–O": 2.17}}, "ground_state": {"method": "r²SCAN+U", "program": "dft", "energy_above_hull_meV_per_atom": 44}, "notes_on_the_results": {"notes": ["Among measured and predicted phases the hull is of V2O3 (C2/c) and In2O3 (Ia-3), and lies 5 meV per atom below the end members in this structure, from which the mixing energy is taken.", "The cell's spins were started in the antiferromagnetic order that was found for V2O3, with its ions' orbitals filled as in the end members. No other start was tried, so a lower state may exist, and a real alloy's spins may be disordered. The mixing energy is taken from each end member's own lowest state, which for In2O3 has no moments.", "The structure is the supercell's average, in V2O3's symmetry, and the atoms lie up to 0.20 Å from its sites. A learned potential took the relaxation's first steps, and DFT finished it."]}, "run_times": {"this_property": ["r²SCAN+U single point, 13 runs: from 5 s (10 atoms, 320 k-points, light settings) to 16 s (10 atoms, 108 k-points, spin-polarised) on 4 vCPUs, summing to 2.4 min.", "r²SCAN+U single point, 13 runs (spin-polarised): from 6 s (20 atoms, 200 k-points, light settings) to 6.2 min (60 atoms, 60 k-points) on 16 vCPUs, summing to 8.7 min.", "r²SCAN+U search for the lowest filling of the orbitals, 3 runs (spin-polarised, light settings): from 11 s (20 atoms, 18 k-points) to 63 s (10 atoms, 3×3×3 k-mesh) on 4 vCPUs, summing to 97 s.", "r²SCAN+U relaxation (10 atoms, 432 k-points, spin-polarised, 5 steps): 16 s on 4 vCPUs (Intel Xeon 6975P-C).", "r²SCAN+U relaxation, 5 runs (spin-polarised): from 18 s (20 atoms, 90 k-points, 10 steps) to 9.8 min (60 atoms, 36 k-points, 6 steps) on 16 vCPUs (AMD EPYC), summing to 11 min.", "r²SCAN+U single point with band energies, 7 runs (spin-polarised): from 7 s (20 atoms, 200 k-points, bands at 8 k-points) to 12 min (60 atoms, 60 k-points, bands at 158 k-points) on 16 vCPUs (AMD EPYC), summing to 21 min.", "The learned potential PET-MAD, first guess at the structure, which DFT may not use (20 atoms): 13 s on 4 vCPUs (AMD EPYC).", "r²SCAN single point, 3 runs: from 12 s (10 atoms, 300 k-points) to 22 s (20 atoms, 60 k-points, spin-polarised) on 4 vCPUs (AMD EPYC), summing to 54 s.", "r²SCAN single point (20 atoms, 150 k-points): 9 s on 16 vCPUs (AMD EPYC).", "r²SCAN relaxation (20 atoms, 36 k-points, 4 steps): 8 s on 16 vCPUs (AMD EPYC).", "r²SCAN relaxation, 2 runs (20 atoms): 10 s (24 k-points, 2 steps) and 20 s (36 k-points, 7 steps) on 4 vCPUs (AMD EPYC).", "r²SCAN single point with band energies (10 atoms, 300 k-points, bands at 136 k-points): 9 s on 16 vCPUs (AMD EPYC).", "r²SCAN single point with band energies (10 atoms, 300 k-points, bands at 34 k-points): 15 s on 4 vCPUs (AMD EPYC).", "The learned potential PET-OMat, relaxations of the shaken end members, with the choice of their supercell (60 atoms): 27 s on 4 vCPUs (Intel Xeon).", "icet and the learned potential PET-OMat, search for a special quasirandom structure, and its relaxation to start DFT from (60 atoms): 43 s on 4 vCPUs (AMD EPYC).", "r²SCAN+U relaxation, unconverged (60 atoms, 36 k-points, spin-polarised, 6 steps): 11 min on 16 vCPUs (AMD EPYC).", "HSE06 single point with band energies (60 atoms, 12 k-points, bands at 2 k-points, spin-polarised): 5.5 min on 32 vCPUs (AMD EPYC).", "Together these used 17 vCPU-hours.", "Its runs, timed or not, include those on its pure end members."]}}